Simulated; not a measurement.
{"formula": "PuHCl4", "space_group": "P-1", "property": "band gap", "method": {"name": "HSE06, without phonons or spin–orbit coupling", "program": "dft", "known_error": "We have no test on such magnets, and in our tests on four magnetic dioxides of actinides HSE06 missed the measured gap by 0.3 eV on average."}, "notes": ["The least direct gap is taken within one spin.", "Spin–orbit coupling, which is left out, splits a partly filled f shell, and may change this gap markedly.", "Coordinates of k are in the reciprocal axes of the conventional cell.", "The remaining notes are on the crystal's structure and ground state.", "A partly filled 5f shell has several states in r²SCAN, and a calculation can end in one that is up to 0.1 eV per atom above the lowest, with another gap and another ranking of the magnetic orders. An order of the 5f electrons can distort a crystal far more here than it really does: in our tests it strained a cubic one by 3.5%.", "r²SCAN puts the filled 5f levels of plutonium too high and the empty ones too low, so the real gap may be much wider than r²SCAN's, as it was by 1.5 to 2 eV in our tests of three dioxides.", "r²SCAN+rVV10 can choose the wrong magnetic order, or give one to a crystal that really has none."], "caution": "The crystal's structure or ground state is in some doubt; see the notes after the results.", "structure": {"cell": {"a": 6.227, "b": 7.086, "c": 7.165, "alpha": 108.33, "beta": 102.09, "gamma": 97.78}, "sites": [["Pu", "2i", 0.0223, 0.3091, 0.1855], ["H", "2i", 0.4517, 0.2052, 0.4743], ["Cl", "2i", 0.2404, 0.077, 0.9393], ["Cl", "2i", 0.2497, 0.1007, 0.4495], ["Cl", "2i", 0.2723, 0.6125, 0.5688], ["Cl", "2i", 0.2756, 0.6055, 0.0914]], "relaxed_in": "r²SCAN+rVV10", "starting_structure": "a calculated one from the Alexandria database"}, "values": {"band_gap_eV": 3.4, "gap_type": "indirect", "valence_top_at": "zone-boundary point k = (0, 0.5, 0)", "conduction_bottom_at": "zone-boundary point k = (0.5, 0, 0)", "least_direct_gap_eV": 3.45, "least_direct_gap_at": "zone-boundary point k = (0.5, 0, 0)", "band_gap_with_spin_orbit_eV": null}, "ground_state": {"method": "r²SCAN+rVV10", "program": "dft", "energy_above_hull_meV_per_atom": 53, "band_gap_eV": 0.92, "band_gap_with_spin_orbit_eV": 0.79, "magnetic_order": "ferromagnetic", "kind_of_order_is_decided_in_this_method": false}, "notes_on_the_results": {"notes": ["Both edges belong to the majority spin.", "HSE06 with spin–orbit coupling isn't set up here for magnets. The change that the coupling makes in r²SCAN+rVV10 would leave a gap of 3.27 eV, but what it does to this partly filled shell there needn't hold in HSE06.", "The remaining notes are on the crystal's structure and ground state.", "The crystal's relaxation began in space group C2/c with 12 atoms in the primitive cell, and didn't keep that symmetry.", "The ground state's moments on plutonium are the spins alone, without the orbital moments that spin–orbit coupling brings. The real moments on plutonium, and their order, may be quite different, or they may vanish.", "The magnetic order is undecided, since the lowest states are too close to rank with confidence.", "The gap depends on the order: in r²SCAN+rVV10 and on the same k-points, another state, with opposed spins and no net moment, has a gap that is 0.06 eV wider."]}, "run_times": {"this_property": ["HSE06 single point with band energies, 2 runs (12 atoms, 36 k-points, bands at 6 k-points, spin-polarised): 9.4 to 10 min each on 16 vCPUs (Intel Xeon).", "PBEsol+U single point, 2 runs (12 atoms, 12 k-points, spin-polarised): 12 to 22 s each on 4 vCPUs (Intel Xeon).", "PBEsol+U search for the lowest filling of the orbitals (12 atoms, 12 k-points, spin-polarised, light settings): 54 s on 4 vCPUs (Intel Xeon).", "Together these used 5.4 vCPU-hours."]}}